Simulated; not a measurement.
{"material": "amorphous SiO₂/largely crystalline HfO₂ with an oxide layer of 75% Mo and 25% V", "family": "dipole layers between amorphous silica and largely crystalline hafnia", "design": {"dopant": "V", "codopant": "Mo", "share": 75}, "added_cations_1e14_per_cm2": {"Mo": 5.44, "V": 1.81}, "method": "Learned potentials made this structure. NEP89 quenched the two films, and PET-MAD relaxed them, and then, with every mass set to 25 u, melted the middle of the stack at 5000 K, held it at 3200 K for 4.5 ps, cooled it to 1400 K in 9 ps and then to 100 K, and relaxed it. r²SCAN at 500 eV (PAW, Γ point, dipole correction) then relaxed it for up to 12 steps, towards 0.12 eV/Å. Atoms tagged 0 stayed where the potentials put them, and those tagged 2 moved as one body. The undoped stacks' and crystalline oxides' values were calculated beforehand in the DFT code, with the same PAW files. A threshold shift is the vacuum step of a blank, which is the same stack with a layer of HfO₂, less this stack's.", "check_against_measurements": "This method missed its check: for six elements, differences between mean shifts were 0.32 V off, where 0.25 was allowed and predicting no change gives 0.44. That supports a large change's direction, and not its size. The other quantities are unchecked. No measured shift was compared for Mo. No measured shift was compared for V.", "limits": "There is no silicon channel, gate metal or fixed charge, and the layer was put at the interface by hand. The potentials have no explicit long-range electrostatics. PET-MAD's energies favour large dipoles more than r²SCAN's do, so it probably exaggerates differences between layers. The slab's free faces can set its gap. The melt's height is fixed by an assumed volume for each oxide, which the added thickness mostly repeats.", "note": "This is one small glass. Its step scatters from glass to glass by 0.6 to 1.2 V, depending on the layer, so only the mean of many is a prediction. A state's shares are as the DFT code divides it among the atoms, and another division would give other shares.", "zero_of_the_shifts": "The blank only adds HfO₂ to HfO₂, which should shift nothing, yet its vacuum step lies 0.26 ± 0.05 V from that of the stack with no layer, for an unknown cause. So the zero of these shifts is unsure by about that much, and those from the blank were mostly more negative than the measured ones. This layer's mean shift is negative from the blank and positive from the stack with no layer, so the calculation doesn't show which way it moves a threshold.", "threshold_shift_of_all_cells_V": {"mean": -0.216, "standard_error": 0.086, "cells": 121, "mean_from_the_stack_with_no_layer": 0.033}, "r2SCAN": {"vacuum_step_hafnia_less_silica_eV": -1.072, "slab_gap_eV": 2.168, "highest_filled_state_shares": {"O": 0.96, "Si": 0.0, "Hf": 0.02, "Mo": 0.02, "V": 0.0}, "lowest_empty_state_shares": {"O": 0.35, "Si": 0.02, "Hf": 0.0, "Mo": 0.62, "V": 0.0}, "threshold_shift_V": -0.516, "largest_force_left_eV_per_angstrom": 0.098, "dopants": {"Mo": {"effective_coordination_number": 3.79, "oxygen_bond_angstrom": 1.768, "share_of_its_oxygens_on_Si": 0.22, "share_of_its_oxygens_on_Hf": 0.22}, "V": {"effective_coordination_number": 3.71, "oxygen_bond_angstrom": 1.698, "share_of_its_oxygens_on_Si": 0.12, "share_of_its_oxygens_on_Hf": 0.25}}, "Si_O_Si_bridges": 45, "oxygens_on_one_Si": 6, "O_O_bonds": 0}, "structure_from_the_learned_potentials": {"cell_angstrom": [10.5, 10.5, 31.0], "elements": "O Si O O Si O O O O O O O Si Si O O Si Si O O Si O O O O O O Si Si O Si Si O Si Si Si O Si O O O Si Si O O O O O Si Si O O Si Si O O O O O O Si O O O O Si O O O O Si O O O O Hf O O Hf O O O O O O O Hf O O O O O O Hf O O O O Hf O O O Hf Hf O O Hf Hf O O O O O O O O Hf O Hf O Hf Hf O Hf O Hf O Hf O Hf Hf O Hf O O Hf O Hf Hf O O Hf O Hf O O O O O O O Mo Mo Mo Mo V V O O O O O O O O O Mo O O Mo O O O O O", "tags": "1110101000100111000001001001111110110001010111110001001000010100101100101222221122111122212121221122121111222111111212221222212121112121222112111111111111111111111111111111111", "positions_angstrom": [[4.493, 4.125, 13.171], [2.15, 6.651, 11.285], [0.087, 1.614, 10.655], [10.174, 3.996, 5.414], [5.408, 3.457, 14.33], [6.128, 1.006, 5.892], [5.636, 1.256, 10.4], [4.032, 7.667, 8.516], [0.287, 7.834, 7.73], [8.171, 8.088, 8.08], [5.144, 0.006, 12.7], [9.475, 1.37, 5.806], [5.433, 10.312, 6.787], [3.147, 4.344, 9.7], [9.502, 8.649, 10.101], [9.024, 10.433, 11.874], [9.619, 8.668, 8.48], [2.504, 10.096, 7.048], [2.319, 4.42, 5.793], [2.261, 8.677, 6.246], [0.765, 8.012, 6.186], [6.995, 6.806, 10.18], [1.303, 0.606, 6.675], [10.314, 9.224, 5.575], [8.237, 7.75, 12.235], [5.412, 8.695, 6.469], [7.575, 3.194, 5.716], [4.622, 5.301, 12.094], [5.508, 10.297, 11.15], [8.246, 5.113, 11.962], [7.38, 6.457, 11.715], [9.029, 1.318, 11.022], [10.274, 4.088, 9.956], [4.936, 7.294, 7.212], [8.246, 3.767, 12.895], [0.789, 3.057, 10.683], [6.409, 2.52, 8.019], [6.594, 1.3, 9.08], [6.242, 6.45, 7.659], [2.279, 3.007, 10.056], [8.523, 5.543, 8.638], [8.413, 9.063, 11.274], [10.264, 0.127, 6.459], [8.113, 1.259, 9.671], [2.128, 5.555, 10.098], [2.806, 1.568, 12.858], [4.482, 4.596, 10.608], [6.892, 9.484, 10.883], [9.132, 2.937, 6.123], [0.816, 5.0, 6.047], [6.099, 10.469, 8.27], [2.172, 8.058, 10.518], [6.217, 2.586, 6.394], [9.75, 4.507, 8.512], [3.439, 6.4, 12.211], [9.269, 3.171, 7.727], [0.504, 5.069, 7.645], [4.152, 6.164, 6.335], [0.719, 6.55, 5.482], [4.354, 9.401, 10.494], [3.755, 4.588, 6.566], [5.955, 6.162, 12.4], [2.544, 9.824, 8.64], [3.454, 4.271, 8.129], [0.889, 6.415, 12.349], [7.463, 6.754, 8.652], [2.388, 9.368, 17.171], [8.474, 2.51, 11.938], [3.888, 0.28, 6.646], [4.923, 3.544, 6.067], [3.292, 8.717, 9.537], [9.679, 10.195, 7.922], [1.44, 0.69, 21.672], [2.789, 2.491, 23.565], [0.064, 2.483, 23.76], [4.194, 7.732, 24.056], [2.822, 0.734, 25.516], [8.073, 0.734, 25.517], [10.237, 4.22, 20.02], [2.863, 7.366, 19.477], [0.057, 5.979, 23.765], [8.067, 4.233, 25.531], [1.115, 2.802, 20.387], [6.673, 4.312, 21.46], [3.997, 0.759, 21.92], [0.183, 2.817, 15.909], [9.44, 4.23, 24.056], [2.817, 4.231, 25.526], [0.383, 0.728, 25.575], [9.241, 9.465, 19.997], [2.781, 5.977, 23.568], [3.919, 9.657, 19.986], [8.031, 5.977, 23.57], [7.869, 5.969, 21.512], [8.04, 2.493, 23.57], [0.064, 9.477, 23.757], [10.383, 4.544, 17.971], [5.275, 0.524, 17.962], [1.531, 2.482, 25.148], [8.07, 7.73, 25.521], [3.992, 7.849, 21.898], [5.629, 7.737, 25.586], [5.051, 7.952, 20.016], [0.045, 0.736, 20.185], [0.915, 1.036, 18.238], [9.226, 4.196, 21.877], [4.193, 4.234, 24.055], [6.782, 2.485, 25.153], [5.31, 9.482, 23.764], [5.045, 9.74, 15.552], [9.214, 0.745, 21.883], [2.56, 6.537, 16.761], [9.16, 7.722, 21.947], [3.661, 4.203, 21.843], [6.487, 2.37, 19.876], [0.379, 7.731, 25.58], [5.239, 4.013, 20.06], [5.633, 0.734, 25.578], [9.445, 7.728, 24.053], [5.626, 4.233, 25.584], [7.807, 9.443, 21.375], [4.199, 0.735, 24.052], [2.818, 7.73, 25.523], [6.777, 5.982, 25.156], [5.314, 2.486, 23.763], [7.856, 2.398, 21.4], [5.307, 5.985, 23.769], [2.529, 9.464, 21.438], [2.788, 9.481, 23.567], [2.83, 6.139, 21.395], [10.488, 7.728, 20.333], [10.493, 10.336, 15.906], [1.53, 9.478, 25.148], [6.088, 4.741, 18.398], [8.04, 9.481, 23.568], [2.696, 2.358, 21.472], [0.376, 4.229, 25.582], [9.45, 0.73, 24.05], [6.78, 9.482, 25.15], [6.449, 9.518, 19.792], [5.014, 8.105, 17.915], [1.526, 5.977, 25.152], [6.678, 7.564, 21.269], [5.288, 0.724, 20.18], [0.054, 5.671, 15.266], [1.155, 9.428, 19.919], [0.885, 3.7, 12.184], [6.929, 3.546, 13.758], [4.597, 5.929, 20.242], [2.512, 1.28, 15.935], [1.14, 5.573, 20.51], [8.698, 0.293, 16.132], [5.707, 9.561, 17.103], [0.699, 4.967, 13.514], [9.916, 4.269, 16.288], [1.475, 0.372, 16.786], [6.575, 5.02, 16.775], [5.376, 4.407, 15.655], [9.183, 2.397, 19.888], [6.87, 6.558, 16.531], [8.106, 4.126, 16.405], [2.14, 4.622, 14.25], [8.072, 0.855, 14.669], [7.548, 9.451, 16.808], [1.431, 7.741, 21.778], [8.546, 1.531, 17.269], [2.087, 7.702, 17.879], [9.5, 4.002, 13.914], [6.695, 0.668, 21.695], [3.773, 0.626, 13.864], [0.369, 7.436, 18.224], [4.92, 1.985, 14.712], [2.799, 9.772, 14.193], [9.079, 6.046, 19.948], [3.951, 2.416, 19.889]]}, "structure_after_r2SCAN": {"cell_angstrom": [10.5, 10.5, 31.0], "elements": "O Si O O Si O O O O O O O Si Si O O Si Si O O Si O O O O O O Si Si O Si Si O Si Si Si O Si O O O Si Si O O O O O Si Si O O Si Si O O O O O O Si O O O O Si O O O O Si O O O O Hf O O Hf O O O O O O O Hf O O O O O O Hf O O O O Hf O O O Hf Hf O O Hf Hf O O O O O O O O Hf O Hf O Hf Hf O Hf O Hf O Hf O Hf Hf O Hf O O Hf O Hf Hf O O Hf O Hf O O O O O O O Mo Mo Mo Mo V V O O O O O O O O O Mo O O Mo O O O O O", "tags": "1110101000100111000001001001111110110001010111110001001000010100101100101222221122111122212121221122121111222111111212221222212121112121222112111111111111111111111111111111111", "positions_angstrom": [[4.543, 4.182, 13.201], [2.165, 6.656, 11.275], [0.109, 1.612, 10.646], [10.174, 3.996, 5.414], [5.518, 3.556, 14.334], [6.128, 1.006, 5.892], [5.627, 1.263, 10.394], [4.032, 7.667, 8.516], [0.287, 7.834, 7.73], [8.171, 8.088, 8.08], [5.171, 0.024, 12.719], [9.475, 1.37, 5.806], [5.433, 10.312, 6.787], [3.167, 4.342, 9.704], [9.501, 8.667, 10.103], [9.024, 10.46, 11.88], [9.619, 8.668, 8.48], [2.504, 10.096, 7.048], [2.319, 4.42, 5.793], [2.261, 8.677, 6.246], [0.765, 8.012, 6.186], [6.993, 6.838, 10.174], [1.303, 0.606, 6.675], [10.314, 9.224, 5.575], [8.241, 7.782, 12.238], [5.412, 8.695, 6.469], [7.575, 3.194, 5.716], [4.652, 5.328, 12.091], [5.506, 10.312, 11.163], [8.279, 5.15, 11.885], [7.4, 6.49, 11.701], [9.05, 1.34, 11.022], [10.296, 4.084, 9.95], [4.936, 7.294, 7.212], [8.324, 3.839, 12.858], [0.818, 3.054, 10.673], [6.409, 2.52, 8.019], [6.594, 1.3, 9.08], [6.242, 6.45, 7.659], [2.307, 2.998, 10.046], [8.523, 5.543, 8.638], [8.415, 9.09, 11.276], [10.264, 0.127, 6.459], [8.111, 1.277, 9.684], [2.146, 5.551, 10.099], [2.838, 1.558, 12.985], [4.501, 4.602, 10.615], [6.893, 9.505, 10.886], [9.132, 2.937, 6.123], [0.816, 5.0, 6.047], [6.099, 10.469, 8.27], [2.175, 8.062, 10.51], [6.217, 2.586, 6.394], [9.75, 4.507, 8.512], [3.466, 6.423, 12.19], [9.269, 3.171, 7.727], [0.504, 5.069, 7.645], [4.152, 6.164, 6.335], [0.719, 6.55, 5.482], [4.357, 9.409, 10.502], [3.755, 4.588, 6.566], [5.983, 6.193, 12.394], [2.544, 9.824, 8.64], [3.454, 4.271, 8.129], [0.909, 6.42, 12.331], [7.463, 6.754, 8.652], [2.973, 9.76, 17.376], [8.541, 2.552, 11.939], [3.888, 0.28, 6.646], [4.923, 3.544, 6.067], [3.3, 8.724, 9.538], [9.679, 10.195, 7.922], [2.054, 1.113, 21.852], [3.415, 2.92, 23.744], [0.689, 2.912, 23.939], [4.819, 8.162, 24.234], [3.447, 1.163, 25.695], [8.699, 1.164, 25.696], [10.842, 4.641, 20.17], [3.483, 7.749, 19.682], [0.683, 6.409, 23.943], [8.693, 4.663, 25.71], [1.718, 3.211, 20.545], [7.308, 4.755, 21.566], [4.617, 1.186, 22.099], [0.338, 3.042, 15.979], [10.066, 4.659, 24.235], [3.443, 4.661, 25.705], [1.008, 1.157, 25.754], [9.848, 9.884, 20.161], [3.406, 6.406, 23.747], [4.525, 10.071, 20.176], [8.656, 6.406, 23.749], [8.496, 6.396, 21.695], [8.666, 2.922, 23.749], [0.69, 9.907, 23.935], [10.732, 4.826, 18.085], [5.817, 0.885, 18.092], [2.157, 2.911, 25.327], [8.696, 8.16, 25.7], [4.607, 8.278, 22.08], [6.254, 8.166, 25.764], [5.671, 8.371, 20.223], [0.648, 1.157, 20.371], [1.433, 1.421, 18.373], [9.858, 4.629, 22.043], [4.819, 4.663, 24.234], [7.408, 2.915, 25.331], [5.936, 9.911, 23.942], [5.414, 10.024, 15.711], [9.831, 1.166, 22.06], [3.203, 6.899, 16.943], [9.796, 8.153, 22.125], [4.276, 4.613, 22.005], [7.072, 2.804, 20.046], [1.004, 8.16, 25.759], [5.798, 4.415, 20.22], [6.259, 1.163, 25.757], [10.071, 8.158, 24.231], [6.252, 4.663, 25.763], [8.429, 9.87, 21.548], [4.825, 1.165, 24.23], [3.444, 8.16, 25.702], [7.403, 6.412, 25.334], [5.94, 2.916, 23.942], [8.457, 2.837, 21.566], [5.932, 6.414, 23.948], [3.14, 9.883, 21.628], [3.414, 9.91, 23.746], [3.45, 6.551, 21.571], [11.113, 8.146, 20.509], [10.923, 10.59, 16.173], [2.156, 9.907, 25.327], [6.27, 5.018, 18.379], [8.666, 9.91, 23.747], [3.294, 2.771, 21.65], [1.002, 4.658, 25.761], [10.076, 1.159, 24.229], [7.406, 9.912, 25.329], [7.058, 9.932, 19.974], [5.54, 8.479, 18.116], [2.152, 6.407, 25.331], [7.314, 7.992, 21.463], [5.898, 1.137, 20.344], [0.202, 5.782, 15.288], [1.763, 9.848, 20.114], [0.962, 3.699, 12.169], [7.015, 3.661, 13.731], [5.26, 6.356, 20.465], [2.824, 1.603, 15.972], [1.773, 5.967, 20.657], [9.157, 0.668, 16.327], [6.171, 9.908, 17.22], [0.767, 4.966, 13.498], [10.137, 4.504, 16.449], [1.936, 0.663, 16.953], [6.706, 5.224, 16.735], [5.522, 4.486, 15.67], [9.779, 2.818, 20.069], [6.91, 6.759, 16.387], [8.316, 4.422, 16.51], [2.2, 4.618, 14.254], [8.57, 1.325, 14.886], [8.0, 9.773, 16.85], [2.051, 8.141, 21.955], [8.955, 1.823, 17.546], [2.741, 8.064, 18.063], [9.571, 4.121, 13.869], [7.315, 1.1, 21.855], [3.903, 0.711, 13.969], [1.031, 7.788, 18.408], [5.112, 2.058, 14.691], [3.018, 9.863, 14.505], [9.699, 6.473, 20.122], [4.532, 2.805, 20.064]]}, "run_times": ["melt and quench of 2 cells with the learned potential PET-MAD, 64 runs (175 atoms): 3,344 to 6,126 s each on 4 vCPUs (AMD EPYC, Intel Xeon).", "r²SCAN relaxation, 128 runs (175 atoms): 108 to 1,922 s each on 16 vCPUs (AMD EPYC, Intel Xeon).", "HSE06 single point, 3 runs (175 atoms): 608 to 1,364 s each on 16 vCPUs (AMD EPYC, Intel Xeon)."]}